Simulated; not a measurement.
{"formula": "SrBi2B4O10", "space_group": "P-1", "property": "surface energy and band edges", "of": {"face": "(0 1 -1)", "termination": "O, with O at 0.22 Å and Bi at 0.47 Å beneath it as cut"}, "method": {"name": "r²SCAN on a slab, with HSE06 for the band edges that are marked so", "program": "dft", "known_error": "In our tests on ten faces, ionisation energies were on average 0.4 eV off in HSE06 and 0.8 in r²SCAN, and up to 1.1 and 1.7 too low (MgO), and seven faces' affinities 0.3 and 0.4 eV off on average, and up to 0.9 and 1.2; the surface energy is untested."}, "notes": ["The band edges are the crystal's own, and leave out the face's states in the gap.", "The cut breaks 5.6 Bi–O (2.20 to 2.28 Å) and 5.6 Sr–O (2.63 to 2.64 Å) bonds per nm², for the two new faces together.", "The slab is bare and stoichiometric. A learned potential (PET-OMat) chose its cut and starting positions, from which r²SCAN relaxed it, with its middle held. A reconstruction may have been missed.", "The remaining notes are on the crystal's structure and ground state.", "With spin–orbit coupling a gap in r²SCAN is usually too narrow, so it needn't be nearer the real one than the gap without."], "values": {"surface_energy_J_per_m2": 0.59, "ionisation_energy_eV": 6.61, "electron_affinity_eV": 2.41, "ionisation_energy_hse06_eV": 7.16, "electron_affinity_hse06_eV": 2.18, "gap_at_face_eV": 3.74, "filled_surface_states_above_valence_top_eV": 0.45, "tensile_surface_stress_averaged_over_directions_N_per_m": 0.0, "outer_atoms_move_out_from_slab_middle_A": {"O": -0.08}}, "structure": {"cell": {"a": 6.814, "b": 6.896, "c": 9.823, "alpha": 96.16, "beta": 109.12, "gamma": 101.61}, "sites": [["Sr", "2i", 0.0344, 0.3488, 0.166], ["Bi", "2i", 0.2653, 0.8613, 0.3361], ["Bi", "2i", 0.3017, 0.4775, 0.5978], ["B", "2i", 0.1542, 0.8921, 0.6326], ["B", "2i", 0.2005, 0.1998, 0.8248], ["B", "2i", 0.3975, 0.7042, 0.073], ["B", "2i", 0.4136, 0.2498, 0.0956], ["O", "2i", 0.0595, 0.317, 0.7493], ["O", "2i", 0.0824, 0.6842, 0.6056], ["O", "2i", 0.1149, 0.985, 0.7516], ["O", "2i", 0.211, 0.6681, 0.0947], ["O", "2i", 0.2202, 0.2085, 0.982], ["O", "2i", 0.2513, 0.9941, 0.5517], ["O", "2i", 0.3553, 0.6073, 0.4142], ["O", "2i", 0.3964, 0.7269, 0.933], ["O", "2i", 0.4125, 0.2799, 0.8176], ["O", "2i", 0.4226, 0.2774, 0.2363]], "relaxed_in": "r²SCAN", "starting_structure": "a calculated one from the Materials Project", "slab": {"atoms": 102, "thickness_A": 17.8, "surface_cell": {"a": 6.81, "b": 10.64, "gamma": 102.0}}}, "ground_state": {"method": "r²SCAN", "program": "dft", "energy_above_hull_meV_per_atom": 0, "magnetic_order": "none"}, "notes_on_the_results": {"notes": ["The values leave out spin–orbit coupling, which takes the crystal's gap from 4.19 to 3.59 eV, and can move both band edges.", "The remaining notes are on the crystal's structure and ground state.", "Without spin–orbit coupling, a wide gap in r²SCAN of an oxide of Bi is typically within about 10% of the measured edge of absorption."]}, "run_times": {"this_property": ["The learned potential PET-OMat, first guess at the structure, which DFT may not use (34 atoms): 14 s on 4 vCPUs (AMD EPYC).", "The learned potential PET-OMat, screening and relaxations of candidate slabs, 5 runs: from 2.9 min (at most 128 atoms, 1 face) to 18 min (at most 128 atoms, 12 faces) on 16 vCPUs (AMD EPYC), summing to 34 min.", "r²SCAN relaxation in a fixed cell, 6 runs (cell with vacuum): from 35 s (68 atoms, 9 k-points, 8 steps) to 83 s (68 atoms, 6 k-points, 18 steps) on 16 vCPUs (AMD EPYC), summing to 5.5 min.", "r²SCAN single point, 12 runs: from 8 s (34 atoms, 36 k-points) to 42 s (102 atoms, 9 k-points, cell with vacuum) on 16 vCPUs (AMD EPYC), summing to 4.0 min.", "r²SCAN single point with band energies, 3 runs (102 atoms, cell with vacuum): from 60 s (9 k-points, bands at 20 k-points) to 77 s (9 k-points, bands at 17 k-points) on 16 vCPUs (AMD EPYC), summing to 3.3 min.", "r²SCAN single point with band energies, 2 runs (34 atoms, 18 k-points, bands at 1 k-point): 17 to 19 s each on 4 vCPUs (AMD EPYC).", "HSE06 single point with band energies (34 atoms, 18 k-points, bands at 5 k-points): 46 s on 16 vCPUs (AMD EPYC).", "HSE06 single point, 3 runs (68 atoms, 4 k-points, cell with vacuum): 49 to 98 s each on 16 vCPUs (AMD EPYC), summing to 3.6 min.", "Together these used 14 vCPU-hours.", "These runs were for 3 cuts of its faces together."]}}